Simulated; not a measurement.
{"material": "amorphous Ti₅₇Zr₂₃Pb₂₀ oxide", "nominal_atomic_percent": {"O": 64.29, "Pb": 7.14, "Ti": 20.36, "Zr": 8.21}, "how_its_cells_were_made": "The learned potential PET-MAD-S 1.6 cooled 6 melts of about 98 atoms (starting temperature 3400 to 4100 K) at 75 to 89 K/ps, with its pressure corrected to DFT's, to 45% of their starting temperature, and then to 300 K in a few ps. VASP, in r²SCAN+rVV10 without spin, then relaxed each glass's atoms and volume at 0 K. Springs kept the hot anions from pairing. So fast a quench leaves more disorder than a real glass has, and the composition may really crystallise or unmix.", "cell": "Number 5 of 6. One cell's values scatter about the glass's.", "atoms_in_the_cell": {"O": 63, "Pb": 7, "Ti": 20, "Zr": 8}, "structure": {"method": "A learned potential's quench, last relaxed in r²SCAN+rVV10 by our DFT code.", "cubic_cell_side_angstrom": 10.796, "positions_angstrom": {"O": [[4.04, 3.09, 8.16], [5.71, 7.62, 10.39], [6.74, 8.16, 5.17], [10.74, 6.93, 7.73], [8.26, 6.49, 6.65], [2.25, 7.98, 8.78], [1.1, 8.17, 4.05], [7.58, 4.22, 1.77], [7.73, 9.53, 7.25], [3.35, 2.14, 2.79], [1.68, 10.18, 10.51], [5.58, 0.45, 7.25], [5.64, 3.24, 5.91], [6.75, 6.56, 3.02], [6.78, 9.74, 0.99], [9.23, 4.66, 8.48], [6.34, 4.98, 8.18], [1.02, 10.37, 5.55], [10.47, 3.71, 1.24], [1.43, 1.57, 1.03], [1.18, 5.2, 9.52], [8.23, 0.74, 5.83], [5.9, 10.62, 4.65], [7.58, 4.75, 4.6], [1.31, 7.21, 1.77], [10.29, 5.93, 5.02], [4.95, 5.95, 5.97], [9.24, 8.7, 5.05], [4.03, 1.47, 0.15], [2.86, 4.2, 0.86], [3.5, 6.98, 3.44], [7.27, 1.48, 1.2], [1.32, 4.98, 3.46], [3.55, 9.36, 4.46], [8.02, 10.21, 3.32], [0.97, 4.82, 6.99], [4.36, 9.96, 9.56], [8.75, 2.34, 3.39], [3.11, 9.76, 6.92], [2.89, 0.99, 8.45], [9.65, 0.94, 0.8], [9.09, 9.2, 10.74], [9.44, 7.0, 2.81], [0.83, 10.68, 8.19], [3.58, 8.31, 0.98], [7.65, 2.45, 7.56], [9.16, 0.48, 9.03], [9.58, 3.62, 5.92], [6.07, 2.9, 9.75], [6.75, 0.32, 9.48], [3.31, 5.39, 8.09], [2.43, 7.01, 6.05], [6.01, 2.31, 3.62], [3.55, 1.3, 5.5], [1.96, 10.15, 2.45], [1.27, 2.39, 6.69], [0.58, 2.71, 9.46], [9.67, 6.03, 10.78], [8.67, 3.26, 10.37], [3.01, 4.03, 5.35], [4.59, 10.47, 1.97], [4.68, 4.55, 3.61], [0.78, 2.37, 3.8]], "Pb": [[3.37, 6.18, 10.6], [7.83, 7.3, 0.9], [6.31, 7.52, 7.42], [0.23, 7.86, 10.55], [10.03, 9.08, 7.2], [10.65, 0.2, 3.39], [5.0, 3.27, 1.01]], "Ti": [[8.69, 2.73, 1.59], [6.54, 4.82, 3.15], [1.84, 0.69, 6.81], [8.16, 10.77, 10.78], [2.61, 8.36, 2.54], [1.82, 6.49, 7.71], [2.21, 8.84, 5.42], [4.4, 2.8, 4.51], [3.64, 5.75, 4.73], [7.71, 9.77, 5.09], [4.55, 10.64, 5.84], [3.02, 0.7, 1.66], [0.31, 6.64, 3.37], [7.54, 3.62, 8.94], [4.93, 4.46, 7.21], [5.11, 9.13, 0.27], [7.69, 0.49, 7.85], [10.24, 4.47, 10.2], [2.59, 9.84, 8.99], [9.76, 5.51, 6.96]], "Zr": [[0.28, 0.88, 10.12], [4.87, 1.32, 9.07], [7.88, 2.72, 5.3], [0.7, 3.83, 5.13], [1.52, 3.36, 2.04], [6.39, 0.35, 2.65], [2.01, 3.57, 8.31], [8.24, 6.87, 4.55]]}}, "density": {"method": "The volume that VASP's r²SCAN+rVV10 gave after the learned potential's quench.", "known_error": "It was 4% from the measured density (root mean square) in 45 oxide glasses and dense films.", "g_per_cm3": 5.47}, "thermal_conductivity": {"method": "Calculated by the harmonic theory of Allen and Feldman, in r²SCAN+rVV10 without spin, by our plane-wave PAW DFT code. That relaxed the cell's atoms again at its volume, to 0.003 eV/Å, and found its force constants by perturbation theory, at 500 eV and Γ. They were interpolated to 4×4×4 wavevectors, with the long-ranged forces of the Born charges. A mode's diffusivity sums its couplings to the others by the heat flux, and we gave that sum's delta function a Gaussian's standard deviation of 1.1 meV, which is four spacings of the lower half of the modes. The modes have Bose–Einstein statistics, and the structure is frozen at every temperature. Anharmonicity, the long free paths of sound waves, any electrons' heat and a film's interfaces are left out.", "known_error": "It usually reads low, and it failed its check on films. For about 55 bulk oxide glasses at room temperature, it gave a median 0.8 of the measured value, and 0.65 to 1.1 for eight in ten. About a quarter of those were measured as diffusivities, which we multiplied by our own heat capacities. For 19 oxide and nitride films the median was 0.8 too, but that range was 0.5 to 1.6, and it predicted the changes between one laboratory's films no better than assuming none. In–Zn and In–Ga–Zn oxides read 0.45 to 0.75, and no oxide of Hf or Zr could be checked. Other temperatures are nearly unchecked, and the cold values can be much lower still, as Si₃N₄'s was at 100 K.", "at_300_k_w_per_m_k": 0.894, "along_x_y_and_z_at_300_k_w_per_m_k": [0.881, 0.899, 0.901], "by_temperature_w_per_m_k": {"100 K": 0.407, "150 K": 0.592, "200 K": 0.728, "250 K": 0.825, "300 K": 0.894, "400 K": 0.98, "500 K": 1.03, "600 K": 1.06}}, "dielectric_response": {"method": "Perturbation theory in r²SCAN+rVV10 by our DFT code, on a shifted 2×2×2 mesh, with the ions' part from the harmonic modes at Γ. One soft mode can dominate that part in a cell.", "known_error": "These weren't themselves checked against measurements. In 356 oxide cells both constants were a median 2% above those of a method in VASP, whose static constant erred by about 25% against measured oxides. That one was 1.6 to 1.8 times too high for five of nine films with much La or Zr, and only 0.4 to 0.6 of the four highest measured constants, those of Nb₂O₅, SrTa₂O₆, LaLuO₃ and a bismuth borate.", "electronic_dielectric_constant": 5.31, "static_dielectric_constant": 31.1, "mean_born_charges_e": {"O": -2.67, "Pb": 3.38, "Ti": 5.06, "Zr": 5.45}}, "run_times": ["r²SCAN+rVV10 relaxation, perturbation theory with a field and Allen–Feldman sums in our DFT code (98 atoms): 620 s on 16 vCPUs (AMD EPYC)."]}